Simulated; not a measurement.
{"title": "As(CH₃)₃(g) → As(CH₃)₂* + CH₃*, at the two atoms of one dimer (bare In and bare P) on InP(001)-2×4 with mixed dimers", "sort": "dissociative adsorption", "process": "epitaxy on InP from the vapour, or its doping, pretreatment or contamination", "equation": "As(CH₃)₃(g) → As(CH₃)₂* + CH₃*", "surface": "InP(001)-2×4 with mixed dimers: one In–P dimer on a whole layer of paired In atoms. It is clean. The site is the two atoms of one dimer (In and P), which are bare. In the equation, * marks a group on the surface.", "molecules": ["trimethylarsine"], "series": [{"series": "dissociative adsorption, as the reaction changes (crystal: InP; face: (001)-2×4 with mixed dimers; cover of the other sites: none; at the two atoms of one dimer (bare In and bare P))", "what_changes": "the reaction", "here": "As(CH₃)₃(g) → As(CH₃)₂* + CH₃*"}, {"series": "dissociative adsorption, as the face changes (reaction: As(CH₃)₃(g) → As(CH₃)₂* + CH₃*; crystal: InP; cover of the other sites: none)", "what_changes": "the face", "here": "(001)-2×4 with mixed dimers, at the two atoms of one dimer (bare In and bare P)"}], "method": {"slab": "The slab has 7 atomic layers, and was built at the bulk's r²SCAN+rVV10 lattice constants. Its lowest two layers are held, as is the underside's ending of H on three dangling bonds in four. The top's reconstruction and cover were chosen, and weren't tested against others. For this record DFT relaxed all but the 56 held atoms of the slab's 124 (In₅₀P₅₀H₂₄), in a periodic cell of 16.65 by 16.65 Å at 90° (2.77 nm²) that is 27.5 Å high. Any DFT that went into making the slab beforehand, as for its lattice constants, was done in our DFT code, another plane-wave PAW code.", "dft": "Plane-wave PAW DFT in VASP 6.6.1, with a cutoff of 500 eV, the single k-point (0.25, 0.25), Gaussian smearing of 0.02 eV and a dipole correction. Each gas is one molecule in a box, at the same cutoff. The PAW datasets are VASP's As_d, C_GW_new, H_GW, In_d and P_h, whose projectors are applied in real space on slabs. Structures were converged on r²SCAN+rVV10's own forces, to 0.03 eV/Å unless a doubt says otherwise, by our optimiser, in which a learned potential only chooses the next point. Each energy is then a single point from a fresh start, with its total moment held at a whole number. Where a closed shell on a slab had orbitals that polarise easily, or a narrow gap, a start with opposed moments was tried too, and a triplet if that won, if the gap was narrow or, in r²SCAN+rVV10, if one atom had filled and empty levels close together. A molecule with a small gap was tried at other total moments. Other methods began from r²SCAN+rVV10's moments, and on a slab kept an open shell's total. The lowest state is given, and that search can miss a lower one. The values in HSE06-D3(BJ), rev-vdW-DF2 and RPBE are such single points on r²SCAN+rVV10's structures, and not those methods' own minima or saddles. RPBE has no dispersion term, so can put a state that dispersion binds, as it does a large adsorbed molecule, far too high. Short launches in RPBE start each run, seed its spins, and print the charges of r²SCAN+rVV10's orbitals, which they then hold still. Their energies and forces, of which VASP can warn, aren't used.", "search": "Paths were searched with the potential PET-MAD (PET-MAD-S 1.6, learned from r²SCAN without spin), with D3(BJ) added. From 2 choices of reacting atoms it relaxed 104 poses with the bonds half made, tried to climb from 16 of them to saddles, and drove the bonds from 10 other starts, and found 17 paths, repeats included. The choices were of these sorts: As(CH₃)₂ goes to the In atom and CH₃ to the P atom; As(CH₃)₂ goes to the P atom and CH₃ to the In atom. 3 of the lowest paths were then tried in DFT. The record gives one that runs downhill from the gas if there is one, and otherwise the lowest, preferring those without side reactions. Each saddle has a negative curvature in DFT, and was followed down on both sides. A lower path, or another reaction altogether, may exist. Any barrier between the gas and the path's start wasn't searched for in DFT.", "zero_point_terms": "They are harmonic, from the vibrations of 19 atoms at and around the reacting bonds, with all the others held. Each is for r²SCAN+rVV10's own states, and needn't suit a method whose value is between others. DFT's are from central differences of 0.03 Å, which soften the turning of an X–H, so that a free H₂'s or HF's reads up to about 200i cm⁻¹. "}, "known_errors": ["This sort of step missed our check against measurements. Against 3 measured activation energies of hydrides' and HCl's sticking on Si(001) and Ge(001), with zero-point terms added and the lowest of our mechanisms for each, r²SCAN+rVV10 was off by 0.33 eV on average (98% of their mean size), and too low in each. On the same structures the error was 0.26 eV (77%) in HSE06-D3(BJ), 0.21 eV (62%) in rev-vdW-DF2, 0.19 eV (57%) in RPBE. An apparent activation energy of sticking is only a rough measure of the saddle's energy from the gas. These checks, and any counts of repeated searches, are from calculations in our DFT code, another code. On our DFT code's structures for 81 cases, VASP's barriers and energies differed from that code's by a mean 0.016 eV in r²SCAN+rVV10 (1.4% of their mean size), by 0.009 eV or less in HSE06-D3(BJ) and RPBE (under 1%), and by 0.031 eV in rev-vdW-DF2 (3%). In the 38 quickest of 64 cases that were repeated whole, r²SCAN+rVV10's values differed by a median 0.013 eV (1%). But three of those searches ended with another path or site, and had values up to fourfold, or 1.5 eV, apart.", "In 94 random steps of this kind, a second search with two to four times the tries found a path more than 0.1 eV lower, or one with no barrier, in 6, where barriers averaged 1.0 eV. Six slower ones hadn't ended, and neither search can find a mechanism that wasn't among its routes.", "In our DFT code, a finer k-mesh moved barriers and reaction energies by under 0.01 eV on average (under 1%), and by 0.17 eV at most.", "Energies are electronic ones, extrapolated to no smearing, with no zero-point, thermal or entropy terms and no spin–orbit coupling. They hold for this slab and coverage, and the slab's size wasn't varied for this case."], "reacting_bonds": {"site_and_mechanism": "As(CH₃)₂ goes to the P atom and CH₃ to the In atom", "bonds_to_form": ["As125–P3", "C126–In2"], "bonds_to_break": ["As125–C126"]}, "outcome": "One saddle was found on the path.", "values": [{"quantity": "barrier", "definition": "The energy of the saddle less that of the path's start.", "eV": {"r²SCAN+rVV10": 1.93, "HSE06-D3(BJ)": 1.96, "rev-vdW-DF2": 1.82, "RPBE": 2.14}, "agreement": "The slab's 3 methods with dispersion span 0.14 eV, or 7% of r²SCAN+rVV10's value.", "zero_point_term_to_add_eV": {"r²SCAN+rVV10": -0.06}}, {"quantity": "saddle's energy from the gas", "definition": "The energy of the saddle less that of the reactants apart. It's negative where the saddle lies below the gas's level.", "eV": {"r²SCAN+rVV10": 1.02, "HSE06-D3(BJ)": 0.92, "rev-vdW-DF2": 1.06, "RPBE": 1.79}, "agreement": "The slab's 3 methods with dispersion agree on the sign, and span 0.14 eV, or 14% of r²SCAN+rVV10's value. RPBE, without dispersion, has the same sign as r²SCAN+rVV10.", "zero_point_term_to_add_eV": {"r²SCAN+rVV10": -0.03}}, {"quantity": "reverse barrier", "definition": "The energy of the saddle less that of the path's end.", "eV": {"r²SCAN+rVV10": 1.93, "HSE06-D3(BJ)": 2.03, "rev-vdW-DF2": 1.81, "RPBE": 1.93}, "agreement": "The slab's 3 methods with dispersion span 0.22 eV, or 11% of r²SCAN+rVV10's value.", "zero_point_term_to_add_eV": {"r²SCAN+rVV10": -0.02}}, {"quantity": "adsorption energy", "definition": "The energy of the path's start less that of the reactants apart. It's negative where the gas binds, before it reacts. Only places near the reacting sites were searched.", "eV": {"r²SCAN+rVV10": -0.91, "HSE06-D3(BJ)": -1.04, "rev-vdW-DF2": -0.76, "RPBE": -0.35}, "agreement": "The slab's 3 methods with dispersion agree on the sign, and span 0.28 eV, or 31% of r²SCAN+rVV10's value. RPBE, without dispersion, has the same sign as r²SCAN+rVV10.", "zero_point_term_to_add_eV": {"r²SCAN+rVV10": 0.03}}, {"quantity": "reaction energy", "definition": "The energy of the path's end less that of the reactants apart. It's negative where the step releases energy. The product is the minimum in which this path ends, and may not be the lowest.", "eV": {"r²SCAN+rVV10": -0.91, "HSE06-D3(BJ)": -1.1, "rev-vdW-DF2": -0.75, "RPBE": -0.14}, "agreement": "The slab's 3 methods with dispersion agree on the sign, and span 0.35 eV, or 38% of r²SCAN+rVV10's value. RPBE, without dispersion, has the same sign as r²SCAN+rVV10.", "zero_point_term_to_add_eV": {"r²SCAN+rVV10": -0.01}}, {"quantity": "reaction energy to the lowest product found", "definition": "The same equation's energy, to the lowest product of a separate search over sites and conformers, which a learned potential proposed and DFT relaxed. No path to that product was calculated. This case's series take this value. Its route or site, before it relaxed: As(CH₃)₂ goes to the In atom and CH₃ to the P atom. In it In2 is bonded to As125, P3, In11 and In10; P3 is bonded to C126, In14, In15 and In2; As125 is bonded to C130, C134 and In2; C126 is bonded to H129, H128, H127 and P3.", "eV": {"r²SCAN+rVV10": -0.97, "HSE06-D3(BJ)": -1.13, "rev-vdW-DF2": -0.88, "RPBE": -0.4}, "agreement": "The slab's 3 methods with dispersion agree on the sign, and span 0.25 eV, or 26% of r²SCAN+rVV10's value. RPBE, without dispersion, has the same sign as r²SCAN+rVV10."}], "rate_constants": {"about": "log₁₀ of rates in s⁻¹ over one saddle at one site, by harmonic transition-state theory. Each takes its method's energies, and r²SCAN+rVV10's quantum vibrations of the atoms that the zero-point terms cover, with those under 50 cm⁻¹ raised to that. The spread is that of the methods with dispersion. It isn't the whole error, since tunnelling, other paths, anharmonic motion and the other atoms' entropy are left out. None is given where a barrier is too low for the theory, or from a molecule that the method binds by under 3kT. They haven't been checked against measurements, and aren't rates of growth or etching.", "tables": [{"of": "From the gas over the saddle. It's for a free site and an ideal gas at 1 Torr, and holds while adsorbed molecules mostly desorb again. None is given where they would mostly fill the site.", "rates": [{"celsius": 400, "log10_per_second": {"r²SCAN+rVV10": -6.0, "HSE06-D3(BJ)": -5.3, "rev-vdW-DF2": -6.3, "RPBE": -11.8}, "spread_in_decades": 1.0}, {"celsius": 550, "log10_per_second": {"r²SCAN+rVV10": -4.5, "HSE06-D3(BJ)": -3.9, "rev-vdW-DF2": -4.7, "RPBE": -9.2}, "spread_in_decades": 0.8}, {"celsius": 700, "log10_per_second": {"r²SCAN+rVV10": -3.4, "HSE06-D3(BJ)": -2.9, "rev-vdW-DF2": -3.6, "RPBE": -7.4}, "spread_in_decades": 0.7}]}, {"of": "From the path's start over the saddle. The molecule can desorb instead, so this doesn't rank gases by how readily they react.", "rates": [{"celsius": 400, "log10_per_second": {"r²SCAN+rVV10": -1.3, "HSE06-D3(BJ)": -1.5, "rev-vdW-DF2": -0.5, "RPBE": -2.8}, "spread_in_decades": 1.0}, {"celsius": 550, "log10_per_second": {"r²SCAN+rVV10": 1.3, "HSE06-D3(BJ)": 1.1, "rev-vdW-DF2": 2.0, "RPBE": 0.0}, "spread_in_decades": 0.9}, {"celsius": 700, "log10_per_second": {"r²SCAN+rVV10": 3.1, "HSE06-D3(BJ)": 2.9, "rev-vdW-DF2": 3.7, "RPBE": 2.0}, "spread_in_decades": 0.8}]}, {"of": "Backwards from the path's end over the saddle.", "rates": [{"celsius": 400, "log10_per_second": {"r²SCAN+rVV10": -1.9, "HSE06-D3(BJ)": -2.6, "rev-vdW-DF2": -1.0, "RPBE": -1.9}, "spread_in_decades": 1.6}, {"celsius": 550, "log10_per_second": {"r²SCAN+rVV10": 0.7, "HSE06-D3(BJ)": 0.2, "rev-vdW-DF2": 1.5, "RPBE": 0.7}, "spread_in_decades": 1.3}, {"celsius": 700, "log10_per_second": {"r²SCAN+rVV10": 2.6, "HSE06-D3(BJ)": 2.1, "rev-vdW-DF2": 3.2, "RPBE": 2.6}, "spread_in_decades": 1.1}]}]}, "notes": ["HSE06-D3(BJ)'s exact exchange is on VASP's coarser grid (PRECFOCK = Fast). "], "states": {"about": "All of these are r²SCAN+rVV10's, unless a key names another method. An atom's number is its place in the cell, and a bonded neighbour is any atom within about 1.3 times the sum of the covalent radii, which at a saddle can be a mere contact. Energies count from the surface before the step, with any arriving gas far away. An imaginary wavenumber is from DFT's curvature along a direction that the optimiser's model gave, so its size is roughly a lower limit. A slab's gap and edges are those of the whole thin slab at its k-points, surface states and underside included, so they aren't the material's own. Those points omit Γ, so they can overstate even the slab's gap, and serve only to compare states. Where a molecule has no bound empty level, its LUMO is a state of its box. The dipole is the whole cell's, and is positive where its positive end is on top. Bader's charges are from VASP's smooth valence density, in basins that critic2 found, and in tests lay up to 0.23 e from those of our DFT code (about 6% of Si's, and 10% of H's). ", "in_order": [{"state": "the surface before the step", "is": "a minimum", "bonded_neighbours_Å": {"In2": "P3 2.56, In11 2.82, In10 2.83", "P3": "In15 2.56, In14 2.56, In2 2.56"}, "bader_charges_e": {"In2": 0.44, "P3": -0.8}, "gap_eV": {"r²SCAN+rVV10": 1.37, "HSE06-D3(BJ)": 1.69}, "band_edges_from_the_vacuum_eV": {"r²SCAN+rVV10": {"highest_filled": -4.67, "lowest_empty": -3.3}, "HSE06-D3(BJ)": {"highest_filled": -4.76, "lowest_empty": -3.08}}, "dipole_e_Å": 0.25}, {"state": "the arriving gas", "is": "a molecule of AsC₃H₉", "lengths_Å": {"As125–C126": 1.97}, "bonded_neighbours_Å": {"As125": "C134 1.97, C130 1.97, C126 1.97", "C126": "H127 1.09, H129 1.09, H128 1.09, As125 1.97"}, "bader_charges_e": {"As125": 0.86, "C126": -0.27}, "homo_lumo_gap_eV": {"r²SCAN+rVV10": 5.53, "HSE06-D3(BJ)": 5.68}}, {"state": "the path's start", "is": "a minimum", "energy_eV": -0.91, "lengths_Å": {"As125–P3": 4.06, "C126–In2": 3.99, "As125–C126": 1.94}, "bonded_neighbours_Å": {"In2": "P3 2.59, As125 2.73, In11 2.82, In10 2.82", "P3": "In15 2.56, In14 2.56, In2 2.59", "As125": "C126 1.94, C130 1.95, C134 1.95, In2 2.73", "C126": "H129 1.09, H127 1.09, H128 1.09, As125 1.94"}, "bader_charges_e": {"In2": 0.44, "P3": -0.83, "As125": 0.86, "C126": -0.36, "sum over the atoms from the gas": 0.19}, "gap_eV": {"r²SCAN+rVV10": 1.37, "HSE06-D3(BJ)": 1.71}, "dipole_e_Å": 1.2, "other_bonds_since_the_reactants": "In2–As125 formed"}, {"state": "the saddle", "is": "a saddle", "energy_eV": 1.02, "lengths_Å": {"As125–P3": 2.71, "C126–In2": 2.78, "As125–C126": 2.27}, "angles_deg": {"C126–As125–P3": 174, "As125–C126–In2": 61}, "imaginary_wavenumber_per_cm": 211, "bonded_neighbours_Å": {"In2": "As125 2.60, In10 2.78, In11 2.79", "P3": "In14 2.51, In15 2.51, As125 2.71", "As125": "C130 1.96, C134 1.96, C126 2.27, In2 2.60, P3 2.71", "C126": "H128 1.09, H127 1.09, H129 1.09, As125 2.27"}, "bader_charges_e": {"In2": 0.41, "P3": -0.75, "As125": 0.74, "C126": -0.34, "sum over the atoms from the gas": -0.08}, "gap_eV": {"r²SCAN+rVV10": 0.91, "HSE06-D3(BJ)": 1.31}, "dipole_e_Å": 0.54, "other_bonds_since_the_reactants": "In2–P3 parted"}, {"state": "the path's end", "is": "a minimum", "energy_eV": -0.91, "lengths_Å": {"As125–P3": 2.3, "C126–In2": 2.18, "As125–C126": 3.72}, "bonded_neighbours_Å": {"In2": "C126 2.18, As125 2.78, In10 2.81, In11 2.82", "P3": "As125 2.30, In15 2.58, In14 2.59", "As125": "C134 1.96, C130 1.96, P3 2.30, In2 2.78", "C126": "H129 1.09, H127 1.09, H128 1.09, In2 2.18"}, "bader_charges_e": {"In2": 0.57, "P3": -0.58, "As125": 0.55, "C126": -0.26, "sum over the atoms from the gas": -0.29}, "gap_eV": {"r²SCAN+rVV10": 1.35, "HSE06-D3(BJ)": 1.7}, "dipole_e_Å": 0.61, "other_bonds_since_the_reactants": "In2–As125 formed, and In2–P3 parted"}]}, "structures": {"about": "Positions in Å of the reacting groups and the atoms that hold them, with the vacuum along +z. The slab is periodic in its plane, so two bonded atoms may be printed a cell apart. The minima and saddles are r²SCAN+rVV10's.", "the path's start": "In2 8.39 7.35 15.69; P3 8.39 9.94 15.86; In10 6.10 6.28 14.43; In11 10.68 6.31 14.41; In14 6.50 10.32 14.17; In15 10.29 10.30 14.18; As125 8.35 6.73 18.35; C126 8.13 4.85 18.78; H127 8.94 4.28 18.32; H128 8.14 4.71 19.86; H129 7.19 4.50 18.36; C130 6.90 7.54 19.37; H131 6.95 7.23 20.42; H132 7.00 8.63 19.30; H133 5.95 7.24 18.94; C134 9.90 7.22 19.42; H135 10.78 6.73 19.00; H136 10.03 8.30 19.36; H137 9.75 6.91 20.45", "the saddle": "In2 8.39 6.34 15.69; P3 8.39 10.85 15.91; In10 5.93 6.18 14.38; In11 10.84 6.22 14.38; In14 6.55 10.45 14.25; In15 10.22 10.43 14.24; As125 8.37 8.46 17.20; C126 8.37 6.58 18.46; H127 9.29 5.99 18.43; H128 8.33 7.07 19.44; H129 7.50 5.92 18.38; C130 6.77 9.03 18.18; H131 7.09 9.54 19.09; H132 6.19 9.71 17.56; H133 6.19 8.14 18.44; C134 9.95 9.07 18.19; H135 10.44 8.22 18.66; H136 10.62 9.56 17.49; H137 9.62 9.79 18.94", "the path's end": "In2 8.37 6.16 16.20; P3 8.40 10.80 15.75; In10 6.16 6.18 14.46; In11 10.59 6.23 14.46; In14 6.40 10.41 14.15; In15 10.38 10.39 14.15; As125 8.37 8.83 16.95; C126 8.39 5.33 18.21; H127 9.41 5.34 18.62; H128 7.73 5.90 18.87; H129 8.04 4.30 18.16; C130 6.88 9.19 18.18; H131 7.02 10.17 18.64; H132 5.95 9.18 17.61; H133 6.86 8.41 18.94; C134 9.87 9.12 18.17; H135 9.85 8.35 18.94; H136 10.80 9.04 17.60; H137 9.80 10.11 18.61"}, "run_times": ["relaxations with the learned potential PET-MAD and D3(BJ) (124 atoms): 44 s on 8 vCPUs (AMD EPYC).", "search for the step's paths with the learned potential PET-MAD and D3(BJ) (137 atoms): 2,073 s on 16 vCPUs (AMD EPYC).", "r²SCAN+rVV10 relaxation in VASP, with the learned potential PET-MAD choosing the steps, 5 runs (124 to 137 atoms): 1,790 to 4,035 s each on 32 vCPUs (AMD EPYC, Intel Xeon).", "r²SCAN+rVV10 single point in VASP, after a rough start in RPBE, 8 runs (124 to 137 atoms): 901 to 1,813 s each on 32 vCPUs (AMD EPYC, Intel Xeon).", "r²SCAN+rVV10 relaxation of a molecule in VASP, with the learned potential PET-MAD choosing the steps (13 atoms): 165 s on 8 vCPUs (AMD EPYC).", "r²SCAN+rVV10 single point of a molecule in VASP, after a rough start in RPBE (13 atoms): 160 s on 8 vCPUs (AMD EPYC).", "r²SCAN+rVV10 search for saddles and their ends in VASP, with the learned potential PET-MAD choosing the steps (137 atoms): 57,365 s on 32 vCPUs (AMD EPYC).", "rev-vdW-DF2 single point of a molecule in VASP, after a rough start in RPBE (13 atoms): 93 s on 8 vCPUs (Intel Xeon).", "RPBE single point of a molecule in VASP, after a rough start in RPBE (13 atoms): 38 s on 8 vCPUs (Intel Xeon).", "HSE06-D3(BJ) single point of a molecule in VASP, after a rough start in RPBE (13 atoms): 49 s on 8 vCPUs (Intel Xeon).", "rev-vdW-DF2 single point in VASP, after a rough start in RPBE, 5 runs (124 to 137 atoms): 731 to 1,831 s each on 32 vCPUs (AMD EPYC, Intel Xeon).", "RPBE single point in VASP, after a rough start in RPBE, 5 runs (124 to 137 atoms): 473 to 954 s each on 32 vCPUs (AMD EPYC).", "HSE06-D3(BJ) single point in VASP, after a rough start in RPBE, 5 runs (124 to 137 atoms): 9,085 to 19,015 s each on 32 vCPUs (AMD EPYC).", "r²SCAN+rVV10 force constants by finite differences in VASP, 4 runs (124 to 137 atoms): 14,140 to 31,967 s each on 32 vCPUs (AMD EPYC, Intel Xeon).", "r²SCAN+rVV10 force constants by finite differences in VASP (13 atoms): 3,228 s on 8 vCPUs (Intel Xeon).", "search for the lowest product with the learned potential PET-MAD and D3(BJ) (137 atoms): 496 s on 16 vCPUs (AMD EPYC)."]}